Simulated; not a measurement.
{"formula": "Ce2Ir3Be", "space_group": "R-3m", "property": "Bader charges", "method": {"name": "r²SCAN, with Bader's analysis of the density", "program": "our DFT code", "known_error": "In our tests on over 100 crystals, our DFT code's and VASP's mean charges of an element differed by 0.01 e in the median, and by about 0.3 e at most, in perchlorates, where our DFT code's match a calculation with all the electrons."}, "notes": ["A Bader charge is not an oxidation state: in a salt it's usually smaller, and in an alloy it also counts how the atoms share the space.", "Our own script averages the atoms' charges, and gives any maximum of the density on a bond between two like atoms of a non-metal or metalloid to those atoms.", "Electrons between the atoms, as in an electride, count as an atom's unless the density has a maximum there.", "The values leave out spin–orbit coupling.", "The remaining notes are on the crystal's structure and ground state.", "r²SCAN leaves the 4f electron of trivalent Ce at the Fermi level, which can make an insulator a metal. A partly filled 4f shell has several states in r²SCAN, and a calculation can end in one that is up to 0.1 eV per atom above the lowest."], "caution": "The crystal's structure or ground state is in some doubt; see the notes after the results.", "structure": {"cell": {"a": 5.568, "c": 11.42}, "sites": [["Ce", "6c", 0, 0, 0.3737], ["Ir", "9d", 0.5, 0, 0.5], ["Be", "3a", 0, 0, 0]], "relaxed_in": "r²SCAN", "starting_structure": "a calculated one from the Alexandria database"}, "values": {"mean_charges_e": {"Ce": 1.34, "Ir": -1.39, "Be": 1.48}, "mean_basin_volumes_Å3": {"Ce": 17.3, "Ir": 21.6, "Be": 2.8}}, "ground_state": {"method": "r²SCAN", "program": "our DFT code", "energy_above_hull_meV_per_atom": 5, "magnetic_order": "ferromagnetic"}, "notes_on_the_results": {"notes": ["The remaining notes are on the crystal's structure and ground state.", "DFT often gives a metal weak moments that the real one lacks, so this one's may not be real."]}, "run_times": {"this_property": ["Our DFT code, r²SCAN single point with Bader charges (6 atoms, 10×10×10 k-mesh, spin-polarised): 2.1 min on 4 vCPUs (Intel Xeon)."]}}